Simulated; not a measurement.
{"formula": "BiSc3S6", "space_group": "P2_1/m", "property": "core-level binding energy in X-ray photoemission", "of": {"line": "Bi 4f7/2"}, "method": {"name": "HSE06 without the valence electrons' spin–orbit coupling, with a core electron taken out of one atom in a supercell of 60 atoms, and the valence electrons relaxed (ΔSCF)", "program": "dft", "known_error": "In our tests without moments, this calculation in HSE06 put 15 measured lines of elements past Ti too low by 0.4 to 2.8 eV, so only differences between one element's crystals should be set against measurements."}, "notes": ["The hole leaves the supercell charged. The DFT code adds 0.21 eV for its periodic images, with the electrons' permittivity of 8.6 to 9.6 that it gives in r²SCAN.", "Counted from the valence band's top, an energy tells as much of that top as of the atom's charge, and a spectrum that is counted from the Fermi level would lie higher.", "The energies are the calculation's own, with no measured line to set their scale. In the supercell, the DFT code's search for a lower state of the electrons was off. Satellites, vibrations and surfaces are left out.", "The remaining notes are on the crystal's structure and ground state.", "Without spin–orbit coupling, the gap in r²SCAN of a compound of Pb, Bi or Po can be far wider than the real one, as it is in PbTe and Bi₂Te₃.", "With spin–orbit coupling a gap in r²SCAN is usually too narrow, so it needn't be nearer the real one than the gap without."], "structure": {"cell": {"a": 10.748, "b": 3.813, "c": 10.882, "beta": 109.63}, "sites": [["Bi", "2e", 0.0355, 0.25, 0.1917], ["Sc", "2e", 0.1607, 0.25, 0.5858], ["Sc", "2e", 0.4416, 0.25, 0.337], ["Sc", "2e", 0.6693, 0.25, 0.9953], ["S", "2e", 0.1223, 0.25, 0.97], ["S", "2e", 0.3911, 0.25, 0.5576], ["S", "2e", 0.4801, 0.25, 0.1144], ["S", "2e", 0.7215, 0.25, 0.7715], ["S", "2e", 0.7976, 0.25, 0.247], ["S", "2e", 0.9197, 0.25, 0.5837]], "relaxed_in": "r²SCAN", "starting_structure": "a calculated one from the Alexandria database"}, "values": {"binding_energy_from_the_valence_band_top_eV": 156.16, "counted_from": "the valence band's top"}, "ground_state": {"method": "r²SCAN", "program": "dft", "energy_above_hull_meV_per_atom": 47, "magnetic_order": "none"}, "notes_on_the_results": {"notes": ["The same calculation in plain r²SCAN gives 157.64 eV. Part of that difference is the core's own, and alike in all of the element's crystals.", "The energies include +0.08 eV, by which a finer search of the k-points moves their zero in the ground state's own functional."]}, "run_times": {"this_property": ["HSE06 single point (20 atoms, 18 k-points): 52 s on 16 vCPUs (Intel Xeon).", "r²SCAN DFPT permittivity and Born charges with their ground state (20 atoms, 48 k-points, further k-points of its own for the field's response): 58 s on 16 vCPUs (Intel Xeon).", "pydefect, image-charge correction: 2 s on 4 vCPUs (Intel Xeon).", "HSE06 ΔSCF core-level binding energy from a ground state and a spin-polarised core-hole run (60 atoms, 6 k-points): 27 min on 32 vCPUs (Intel Xeon).", "r²SCAN single point (20 atoms, 18 k-points): 13 s on 4 vCPUs (Intel Xeon).", "r²SCAN ΔSCF core-level binding energy from a ground state and a spin-polarised core-hole run (60 atoms, 6 k-points): 2.7 min on 16 vCPUs (Intel Xeon).", "Together these used 16 vCPU-hours."]}}